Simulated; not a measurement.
{"formula": "Al10Ge2O19", "space_group": "Cmc2_1", "property": "lattice thermal conductivity", "of": {"temperature_K": 600}, "method": {"name": "the phonons' Boltzmann equation with three-phonon, four-phonon and isotope scattering, and wave-like tunnelling between branches, on forces from r²SCAN", "program": "The DFT code, phono3py 4.13 and FourPhonon 1.3, with our own scripts for the force constants", "known_error": "Our test against measurement left out runs that failed such a check."}, "notes": ["The crystal is taken as perfectly ordered, and any mixing of its elements on one kind of site, as in a solid solution, would usually lower the conductivity, and greatly if their masses differ widely.", "An element's sites are numbered in the order in which the structure lists them.", "Wavevectors q are in the reciprocal axes of the conventional cell. After ≡ comes the shortest equivalent one.", "The remaining notes are on the crystal's structure and ground state.", "The gap in r²SCAN is typically 20 to 30% too narrow, by our tests."], "caution": "Some of these results are doubtful; see the notes after them.", "values": {"conductivity_W_per_m_K": null}, "structure": {"cell": {"a": 5.866, "b": 30.504, "c": 7.754}, "sites": [["Al", "4a", 0, 0.0236, 0], ["Al", "4a", 0, 0.0986, 0.3449], ["Al", "4a", 0, 0.2767, 0.0299], ["Al", "4a", 0, 0.3557, 0.3635], ["Al", "4a", 0, 0.4016, 0.8438], ["Al", "4a", 0, 0.4716, 0.5138], ["Al", "8b", 0.2431, 0.4411, 0.1712], ["Al", "8b", 0.2472, 0.3147, 0.6992], ["Ge", "4a", 0, 0.118, 0.9658], ["Ge", "4a", 0, 0.2552, 0.3871], ["O", "4a", 0, 0.0257, 0.6053], ["O", "4a", 0, 0.0758, 0.1267], ["O", "4a", 0, 0.0982, 0.7579], ["O", "4a", 0, 0.1535, 0.2719], ["O", "4a", 0, 0.2254, 0.139], ["O", "4a", 0, 0.282, 0.5899], ["O", "4a", 0, 0.3033, 0.2409], ["O", "4a", 0, 0.3428, 0.8011], ["O", "4a", 0, 0.4022, 0.2446], ["O", "4a", 0, 0.4275, 0.6506], ["O", "4a", 0, 0.4753, 0.0988], ["O", "8b", 0.2447, 0.1524, 0.9885], ["O", "8b", 0.2468, 0.0893, 0.4586], ["O", "8b", 0.2463, 0.2764, 0.8996], ["O", "8b", 0.249, 0.468, 0.3876]], "relaxed_in": "r²SCAN", "starting_structure": "a calculated one from the Materials Project"}, "ground_state": {"method": "r²SCAN", "program": "dft", "energy_above_hull_meV_per_atom": 67, "magnetic_order": "none"}, "notes_on_the_results": {"notes": ["The conductivity isn't settled, since the mesh of phonons is too coarse for it.", "The solution itself came to 3.78 W/(m K), as a mean over directions. That and the figures below may be far off, and count as no values. The force constants were fitted to the forces in 70 randomly displaced supercells, with Born charges found by perturbation theory with r²SCAN.", "By direction, the solution came to 5.43 W/(m K) along a, 2.94 along b and 2.96 along c. These values by direction aren't settled, since the mesh of phonons is too coarse for them.", "The heat capacity is 3.25 MJ/(m³ K). In displacements as large as classical thermal motion's, the cubic forces are 18% of the harmonic ones. The strongest bonds set that figure, which says little of a loosely held atom. Over all the modes, most of which carry little heat, the phonons' widths are on average 2.8% of their frequencies. Four-phonon collisions make 11% of the scattering of those that carry the heat.", "Half of the heat is carried by phonons below 77 cm⁻¹, and nine tenths below 329, in a spectrum that reaches 1042. Half is carried by free paths of over 22 nm, in modes that hold 0.37% of the heat capacity. Half is carried by phonons that are faster than 4.0 km/s, and half by those that live longer than 4.3 ps. These medians follow whichever modes still carry the heat, so more scattering can raise them.", "By frequency, in steps of 50 cm⁻¹ from zero, the shares of the heat are 17, 44, 17, 5, 3, 3, 3, 2, 1 and 2%, with 4% above 500. By branch, counted from the lowest at each wavevector, the first 6 carry 19, 28, 8, 5, 5 and 3%, and the other 180 together 32%.", "These are the 8 modes with the largest shares of the heat on this mesh of 90 wavevectors, each with its number of equivalent wavevectors, its frequency, speed and lifetime, and their joint share: branch 2 at q = (1/5, 1/3, 0), ×4, 62 cm⁻¹, 5.0 km/s, 11 ps, 5.7%; branch 1 at q = (0, 1/3, 0), ×2, 16 cm⁻¹, 4.4 km/s, 130 ps, 5.6%; branch 2 at q = (0, 1/3, 1/3), ×4, 74 cm⁻¹, 4.4 km/s, 7.4 ps, 4.1%; branch 3 at q = (0, 1/3, 0), ×2, 30 cm⁻¹, 8.1 km/s, 26 ps, 3.7%; branch 2 at q = (1/5, 0, 0), ×2, 60 cm⁻¹, 5.1 km/s, 12 ps, 3.6%; branch 1 at q = (1/5, 0, 0), ×2, 50 cm⁻¹, 4.3 km/s, 14 ps, 3.1%; branch 2 at q = (1/5, 2/3, 0), ×4, 67 cm⁻¹, 4.6 km/s, 8.4 ps, 3.0%; branch 1 at q = (1/5, 1/3, 0), ×4, 53 cm⁻¹, 4.1 km/s, 8.5 ps, 3.0%. The modes nearest Γ also stand for the longer waves that the mesh misses, so their shares, and those of the lowest frequencies, depend on the mesh.", "It would be 9% higher without four-phonon scattering, the same with one isotope of each element, and the same by relaxation times, which treat every collision as resisting the flow. Tunnelling between modes gives 37% of it, or 1.4 W/(m K), which is left out of the shares of the heat above. Our own correction for the longest sound waves, which phono3py's mesh samples poorly, has taken 3% off the conductivity. In grains of 100 nm, whose walls scatter every phonon, it is 3.27 W/(m K), or 87% as much. That includes 1.4 W/(m K) of tunnelling, which was calculated again with the walls' scattering added to the modes' widths. Of the heat in those grains, tunnelling aside, half is carried below 93 cm⁻¹ and nine tenths below 378, and the lowest three branches carry 47%. Tunnelling isn't calculated again for the mean values without four-phonon scattering and with one isotope of each element, but is held at 1.4 W/(m K).", "By the fitted force constants, the lowest optical mode at Γ is 79 cm⁻¹, moving the atoms mostly along c, with 39% of its kinetic energy on O, 31% on Ge (26% on Ge2) and 30% on Al; and the lowest mode of the waves that double the cell, at the zone-boundary point q = (1, 0, 0) ≡ (0, 1, 0), is 45 cm⁻¹, moving the atoms mostly along a, with 39% of its kinetic energy on O, 32% on Ge (18% on Ge2 and 14% on Ge1) and 29% on Al (11% on Al8). A mode can be low because its atoms are heavy, so these shares needn't show which atom is held most loosely.", "A separate calculation of its harmonic spectrum, by frozen waves, found no imaginary mode at its own wavevectors."]}, "run_times": {"this_property": ["Drawing of randomly displaced supercells: 13 s on 4 vCPUs (AMD EPYC).", "r²SCAN single point, 11 runs: from 38 s (186 atoms, 2 k-points) to 2.3 min (310 atoms, 1 k-point) on 4 vCPUs, summing to 14 min.", "r²SCAN single point, 56 runs: from 11 s (186 atoms, 2 k-points) to 72 s (310 atoms, 2 k-points) on 16 vCPUs, summing to 27 min.", "r²SCAN single point, 7 runs: from 3 s (310 atoms, 1 k-point) to 4 s (186 atoms, 2×2×2 k-mesh) on one H100 GPU, summing to 24 s.", "r²SCAN DFPT permittivity and Born charges with their ground state (62 atoms, 20 k-points, further k-points of its own for the field's response): 36 s on 16 vCPUs (AMD EPYC).", "phono3py and FourPhonon, phonon Boltzmann transport with three-phonon scattering and randomly sampled four-phonon processes, after a fit of force constants to given forces (62 atoms, 90 three-phonon q-points): 40 min on 32 vCPUs (Intel Xeon).", "Together these used 30 vCPU-hours and 24 s of an H100."]}}